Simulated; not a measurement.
{"formula": "LaPd2Si2", "space_group": "P4/nmm", "property": "relaxed structure and formation energy", "method": {"name": "r²SCAN", "program": "dft", "known_error": "On alloys and other crystals with few anions or none in our tests, it missed measured formation enthalpies by 0.05 eV per atom and volumes by 1.5% on average. Its competing phases and elements may have used any of our builds. Put on one zero, their energies agreed within 0.13 meV per atom in nine of ten, but about one magnetic run in fifty ended in another state."}, "notes": ["A learned potential took the relaxation's first steps, and DFT finished it. No distortion of lower symmetry was looked for, except any that an order of spins or orbitals brings, so the crystal may be unstable against one.", "The hull is built from a list of measured and predicted phases of these elements, in the same method. Most of those were relaxed by a learned potential and then loosely by DFT, which in a few left the potential's cell as it was.", "In our tests the cohesive energies of 22 transition metals missed by 0.4 eV per atom on average, and a compound carries its elements' errors in proportion.", "The states at the Fermi level are averaged over about 0.1 eV.", "A label such as Pd1 counts that element's sites, in the structure's order.", "The formation energy is relative to double hcp La, fcc Pd (ferromagnetic in r²SCAN, unlike the real metal; the moments lower that metal by about 10 meV per Pd atom) and diamond Si."], "values": {"formation_energy_eV_per_atom": -0.936, "energy_above_hull_meV_per_atom": 22, "cohesive_energy_eV_per_atom": 5.23, "band_gap_eV": 0.0, "states_at_fermi_level_per_eV_per_atom": 0.5, "unenhanced_sommerfeld_coefficient_mJ_per_K2_per_mol_of_atoms": 1.18, "density_g_per_cm3": 7.38, "volume_Å3_per_atom": 18.36, "magnetic_order": "none", "dimensions_of_bonding": 3, "is_polar": false, "nearest_neighbours_Å": {"Pd–Si": 2.46, "La–Si": 3.25}, "neighbours": {"La": "8 Si (4 at 3.25 and 4 at 3.29 Å) and 8 Pd (4 at 3.28 and 4 at 3.33 Å) [1 more Si at 3.81 Å]", "Pd1": "4 Si at 2.49 Å, 4 Pd at 3.03 Å and 4 La at 3.33 Å", "Pd2": "5 Si (4 at 2.46 and 1 at 2.51 Å) and 4 La at 3.28 Å", "Si1": "4 Pd at 2.46 Å, 4 Si at 3.03 Å and 4 La at 3.25 Å", "Si2": "5 Pd (4 at 2.49 and 1 at 2.51 Å) and 4 La at 3.29 Å [1 more La at 3.81 Å]"}, "lowest_mixture_of_other_formulas": [{"formula": "La7Pd17Si12", "space_group": "C2/m", "share_of_atoms": 0.554, "formation_energy_eV_per_atom": -0.936, "structure_is_by_analogy": true}, {"formula": "La2Pd3Si5", "space_group": "Ibam", "share_of_atoms": 0.385, "formation_energy_eV_per_atom": -0.872, "structure_is_by_analogy": true}, {"formula": "La2Pd3Si3", "space_group": "Pmmn", "share_of_atoms": 0.061, "formation_energy_eV_per_atom": -0.981, "structure_is_from": "OQMD"}], "energy_above_that_mixture_meV_per_atom": -22}, "measured": ["Measured on LaPd2Si2 (I4/mmm): Sommerfeld coefficient 1.2 mJ/(K² mol of atoms) (at a low temperature, from the heat capacity).", "Measured on LaPd2Si2 (I4/mmm): band gap 0 eV (a metal, no gap)."], "structure": {"origin_choice": 2, "cell": {"a": 4.292, "c": 9.968}, "sites": [["La", "2c", 0.25, 0.25, 0.2549], ["Pd", "2a", 0.75, 0.25, 0], ["Pd", "2c", 0.25, 0.25, 0.6208], ["Si", "2b", 0.75, 0.25, 0.5], ["Si", "2c", 0.25, 0.25, 0.8725]], "relaxed_in": "r²SCAN", "before_relaxation": {"source": "a calculated one from the Alexandria database", "space_group": "P4/nmm", "origin_choice": 2, "cell": {"a": 4.313, "c": 9.981}, "sites": [["La", "2c", 0.25, 0.25, 0.2553], ["Pd", "2a", 0.75, 0.25, 0], ["Pd", "2c", 0.25, 0.25, 0.6224], ["Si", "2b", 0.75, 0.25, 0.5], ["Si", "2c", 0.25, 0.25, 0.8723]]}}, "notes_on_the_results": {"notes": ["The crystal lies 22 meV per atom above another structure of this formula, a measured one (COD 1539730) in space group I4/mmm. That structure has a formation energy of −0.958 eV per atom and 18.3 Å³ per atom, and is listed with 5 atoms in its primitive cell. On its own mesh of k-points, that structure's gap is zero in r²SCAN.", "The relaxed crystal is itself among the listed phases, one built by analogy with a form of LaPt₂Si₂.", "No lower state came from starting with parallel or opposed spins."]}, "run_times": {"relaxation_and_ground_state": ["The learned potential PET-MAD, first guess at the structure, which DFT may not use (10 atoms): 10 s on 4 vCPUs (AMD EPYC).", "r²SCAN single point, 9 runs (10 atoms): from 7 s (192 k-points, light settings) to 14 s (192 k-points, spin-polarised, light settings) on 4 vCPUs (AMD EPYC), summing to 91 s.", "r²SCAN single point, 3 runs (20 atoms, spin-polarised, light settings): from 9 s (98 k-points) to 17 s (96 k-points) on 16 vCPUs (AMD EPYC), summing to 36 s.", "r²SCAN relaxation (10 atoms, 216 k-points, 5 steps): 8 s on 16 vCPUs (AMD EPYC).", "r²SCAN single point with band energies (10 atoms, 256 k-points, bands at 126 k-points): 8 s on 16 vCPUs (AMD EPYC).", "Together these used 21 vCPU-minutes."]}}